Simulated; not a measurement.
{"formula": "In2Ga", "space_group": "C2/m", "property": "relaxed structure and formation energy", "method": {"name": "r²SCAN", "program": "dft", "known_error": "On alloys and other crystals with few anions or none in our tests, it missed measured formation enthalpies by 0.05 eV per atom and volumes by 1.5% on average. Its competing phases and elements may have used any of our builds. Put on one zero, their energies agreed within 0.13 meV per atom in nine of ten, but about one magnetic run in fifty ended in another state."}, "notes": ["DFT took every step of the relaxation. No distortion of lower symmetry was looked for, except any that an order of spins or orbitals brings, so the crystal may be unstable against one.", "The hull is built from a list of measured and predicted phases of these elements, in the same method. Most of those were relaxed by a learned potential and then loosely by DFT, which in a few left the potential's cell as it was.", "The states at the Fermi level are averaged over about 0.1 eV.", "The formation energy is relative to tetragonal In and α-Ga."], "caution": "Some of these results are doubtful; see the notes after them.", "values": {"formation_energy_eV_per_atom": 0.069, "energy_above_hull_meV_per_atom": 82, "cohesive_energy_eV_per_atom": 2.48, "band_gap_eV": 0.0, "states_at_fermi_level_per_eV_per_atom": 0.38, "unenhanced_sommerfeld_coefficient_mJ_per_K2_per_mol_of_atoms": 0.89, "density_g_per_cm3": 6.96, "volume_Å3_per_atom": 23.79, "magnetic_order": "none", "dimensions_of_bonding": 3, "is_polar": false, "nearest_neighbours_Å": {"In–In": 3.05, "In–Ga": 3.08}, "neighbours": {"In": "7 In (1 at 3.05 and 6 at 3.21 Å) and 3 Ga (2 at 3.08 and 1 at 3.10 Å)", "Ga": "6 In (4 at 3.08 and 2 at 3.10 Å) and 6 Ga at 3.21 Å [cuboctahedron]"}, "lowest_mixture_of_other_formulas": [{"formula": "In", "space_group": "Cmce", "share_of_atoms": 0.667, "formation_energy_eV_per_atom": -0.019, "lies_below_the_elements_reference": true, "structure_is_by_analogy": true}, {"formula": "Ga", "share_of_atoms": 0.333}], "energy_above_that_mixture_meV_per_atom": 82, "lower_form_from_a_second_start": {"space_group": "P-3m1", "cell": {"a": 3.698, "c": 6.151}, "sites": [["In", "2d", "1/3", "2/3", 0.3157], ["Ga", "1a", 0, 0, 0]]}}, "structure": {"cell": {"a": 5.566, "b": 3.213, "c": 8.176, "beta": 102.49}, "sites": [["In", "4i", 0.4359, 0, 0.3092], ["Ga", "2a", 0, 0, 0]], "relaxed_in": "r²SCAN", "before_relaxation": {"source": "a calculated one from the Alexandria database", "space_group": "C2/m", "cell": {"a": 6.393, "b": 3.15, "c": 7.415, "beta": 97.88}, "sites": [["In", "4i", 0.3368, 0, 0.3188], ["Ga", "2a", 0, 0, 0]]}}, "notes_on_the_results": {"notes": ["The crystal's relaxation moved far from the starting structure.", "The crystal's structure is within 0.1 Å of space group R-3m.", "Started from a learned potential's guess instead, DFT relaxes the crystal into another form, with space group P-3m1 and 24.29 Å³ per atom, which is 18 meV per atom lower.", "Neighbours in that form: In has 3 Ga at 2.89 Å and 9 In (3 at 3.11 and 6 at 3.70 Å) [distorted cuboctahedron]. Ga has 6 In at 2.89 Å [octahedron, angles 80 to 100°]. The shortest Ga–Ga distance is 3.70 Å.", "The other values and the later notes are of the crystal, and not of that form.", "Another structure of this formula, one from Alexandria in space group I4/mcm, lies 25 meV per atom below the crystal. That structure has a formation energy of 0.045 eV per atom and 23.8 Å³ per atom, and is listed with 6 atoms in its primitive cell. On its own mesh of k-points, that structure's gap is zero in r²SCAN.", "No moments survive from a start with parallel spins."]}, "run_times": {"relaxation_and_ground_state": ["The learned potential PET-MAD, first guess at the structure, which DFT may not use (3 atoms): 8 s on 4 vCPUs (AMD EPYC).", "r²SCAN single point, 6 runs (3 atoms): from 6 s (484 k-points, light settings) to 15 s (484 k-points, spin-polarised, light settings) on 4 vCPUs (Intel Xeon), summing to 54 s.", "r²SCAN relaxation, 5 runs (3 atoms): from 8 s (200 k-points, 6 steps) to 37 s (540 k-points, 18 steps) on 4 vCPUs (Intel Xeon), summing to 1.8 min.", "r²SCAN relaxation, 2 runs (3 atoms): 35 s (3,087 k-points, 8 steps) and 40 s (3,072 k-points, 12 steps) on 16 vCPUs (Intel Xeon).", "r²SCAN single point with band energies (3 atoms, 676 k-points, bands at 761 k-points): 22 s on 4 vCPUs (Intel Xeon).", "Together these used 33 vCPU-minutes."]}}